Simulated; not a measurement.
{"formula": "SrGaH5", "space_group": "Pnma", "property": "surface energy and band edges", "of": {"face": "(1 0 1)", "termination": "half a plane of H, with 2 H at 1.07 Å, GaH at 1.20 Å, half a plane of H at 1.49 Å and Ga at 2.24 Å beneath it as cut"}, "method": {"name": "r²SCAN on a slab, with HSE06 for the band edges that are marked so", "program": "dft", "known_error": "In our tests on ten faces, ionisation energies were on average 0.4 eV off in HSE06 and 0.8 in r²SCAN, and up to 1.1 and 1.7 too low (MgO), and seven faces' affinities 0.3 and 0.4 eV off on average, and up to 0.9 and 1.2; the surface energy is untested."}, "notes": ["The cut isn't flat, but goes round some atoms.", "The slab is bare and stoichiometric. A learned potential (PET-OMat) chose its cut and starting positions, from which r²SCAN relaxed it, with its middle held. A reconstruction may have been missed.", "The remaining notes are on the crystal's structure and ground state.", "The gap in r²SCAN is typically 20 to 30% too narrow, by our tests."], "structure": {"cell": {"a": 8.53, "b": 4.708, "c": 8.775}, "sites": [["Sr", "4c", 0.0065, 0.25, 0.1839], ["Ga", "4c", 0.1647, 0.25, 0.5835], ["H", "4c", 0.023, 0.25, 0.9118], ["H", "4c", 0.2159, 0.25, 0.41], ["H", "4c", 0.479, 0.25, 0.9028], ["H", "8d", 0.2253, 0.5235, 0.6691]], "relaxed_in": "r²SCAN", "starting_structure": "a calculated one from the Materials Project", "slab": {"atoms": 84, "thickness_A": 18.3, "surface_cell": {"a": 4.71, "b": 12.24, "gamma": 90.0}}}, "values": {"surface_energy_J_per_m2": 0.22, "ionisation_energy_eV": 5.96, "electron_affinity_eV": 2.04, "ionisation_energy_hse06_eV": 6.39, "electron_affinity_hse06_eV": 1.79, "gap_at_face_eV": 3.92, "tensile_surface_stress_averaged_over_directions_N_per_m": 0.5, "outer_atoms_move_out_from_slab_middle_A": {"H": -0.54}}, "ground_state": {"method": "r²SCAN", "program": "dft", "energy_above_hull_meV_per_atom": 24, "magnetic_order": "none"}, "notes_on_the_results": {"notes": ["The cut breaks 10.4 Sr–H (2.59 to 2.67 Å) bonds per nm², besides 6.9 Sr–H (3.04 Å) contacts, for the two new faces together."]}, "run_times": {"this_property": ["The learned potential PET-OMat, first guess at the structure, which DFT may not use (28 atoms): 12 s on 4 vCPUs (Intel Xeon).", "The learned potential PET-OMat, screening and relaxations of candidate slabs, 4 runs: from 3.5 min (at most 128 atoms, 1 face) to 18 min (at most 128 atoms, 13 faces) on 16 vCPUs, summing to 29 min.", "r²SCAN relaxation in a fixed cell, 6 runs (8 k-points, cell with vacuum): from 21 s (56 atoms, 5 steps) to 32 s (84 atoms, 3 steps) on 16 vCPUs (AMD EPYC), summing to 2.6 min.", "r²SCAN relaxation in a fixed cell (84 atoms, 8 k-points, cell with vacuum, 5 steps): 5 s on one H100 GPU.", "r²SCAN relaxation in a fixed cell (56 atoms, 8 k-points, cell with vacuum, 4 steps): 49 s on 4 vCPUs (AMD EPYC 9R45).", "r²SCAN single point, 9 runs (cell with vacuum): from 9 s (56 atoms, 10 k-points) to 23 s (84 atoms, 10 k-points) on 16 vCPUs (AMD EPYC), summing to 2.4 min.", "r²SCAN single point, 6 runs: from 8 s (28 atoms, 45 k-points) to 36 s (56 atoms, 6 k-points, cell with vacuum) on 4 vCPUs, summing to 1.8 min.", "r²SCAN single point with band energies, 4 runs (84 atoms, cell with vacuum): from 40 s to 59 s (both of those: 15 k-points, bands at 22 k-points) on 16 vCPUs, summing to 3.4 min.", "r²SCAN single point with band energies, 2 runs (28 atoms, bands at 1 k-point): 6 s (16 k-points) and 7 s (45 k-points) on 4 vCPUs.", "HSE06 single point with band energies (28 atoms, 16 k-points, bands at 2 k-points): 23 s on 16 vCPUs (AMD EPYC).", "HSE06 single point, 4 runs (56 atoms, cell with vacuum): from 25 s (3 k-points) to 1.9 min (6 k-points) on 16 vCPUs, summing to 3.4 min.", "Together these used 11 vCPU-hours and 5 s of an H100.", "These runs were for 4 cuts of its faces together."]}}